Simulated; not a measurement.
{"formula": "Ba2CaBi2", "space_group": "Cmc2_1", "property": "lattice thermal conductivity", "of": {"temperature_K": 600}, "method": {"name": "the phonons' Boltzmann equation with three-phonon, four-phonon and isotope scattering, and wave-like tunnelling between branches, on forces from r²SCAN+rVV10", "program": "The DFT code, phono3py 4.13 and FourPhonon 1.3, with our own scripts for the force constants", "known_error": "In our test of r²SCAN near 300 K on 44 crystals that are bonded in three dimensions, it lay typically 13% above single crystals' measured values and 50% above polycrystals', and one in ten was off by a factor of 2."}, "notes": ["Ba and Ca are ordered here on sites with like surroundings, over which a real sample may mix them at random. The conductivity is the ordered model's. Scattering by disorder is left out, so the disordered alloy's may be several times lower, above all where it mixes unlike masses.", "The conductivity is a mean over directions, for the perfect lattice as it is at 0 K, whether or not that survives to this temperature.", "The force constants were fitted to the forces in 142 randomly displaced supercells, with Born charges found by perturbation theory with r²SCAN.", "The strongest bonds set the cubic forces' share, which says little of a loosely held atom.", "The carriers' medians are weighted by the heat that each mode carries, and that of the free path needn't be the product of the other two. These medians follow whichever modes still carry the heat, so more scattering can raise them.", "Branches are counted from the lowest at each wavevector.", "The phonons' mesh has 810 wavevectors, and a listed mode's share of the heat is that of all its equivalent wavevectors together. The modes nearest Γ also stand for the longer waves that the mesh misses, so their shares, and those of the lowest frequencies, depend on the mesh.", "Tunnelling between branches is in the conductivity, and is left out of the shares of the heat and of the medians.", "An element's sites are numbered in the order in which the structure lists them.", "Wavevectors q are in the reciprocal axes of the conventional cell. After ≡ comes the shortest equivalent one.", "The vibrations are calculated without spin–orbit coupling, which can shift them with such heavy atoms.", "The remaining notes are on the crystal's structure and ground state.", "Without spin–orbit coupling, the gap in r²SCAN+rVV10 of a compound of Pb, Bi or Po can be far wider than the real one, as it is in PbTe and Bi₂Te₃.", "With spin–orbit coupling a gap in r²SCAN+rVV10 is usually too narrow, so it needn't be nearer the real one than the gap without."], "structure": {"cell": {"a": 5.169, "b": 19.292, "c": 8.694}, "sites": [["Ba", "4a", 0, 0.0361, 0], ["Ba", "4a", 0, 0.2018, 0.3338], ["Ca", "4a", 0, 0.404, 0.1521], ["Bi", "4a", 0, 0.1762, 0.7428], ["Bi", "4a", 0, 0.438, 0.7903]], "relaxed_in": "r²SCAN+rVV10", "starting_structure": "a calculated one from the Alexandria database"}, "values": {"conductivity_W_per_m_K": 0.54, "conductivity_by_axis_W_per_m_K": {"a": 0.64, "b": 0.46, "c": 0.51}, "isotopically_pure_conductivity_W_per_m_K": 0.54, "conductivity_in_100_nm_grains_W_per_m_K": 0.45, "conductivity_by_axis_within_one_100_nm_grain_W_per_m_K": {"a": 0.55, "b": 0.37, "c": 0.44}, "frequency_below_which_heat_is_carried_in_100_nm_grains_cm-1": {"50%": 28, "90%": 59}, "percent_of_heat_by_the_lowest_three_branches_in_100_nm_grains": 65, "lattice_thermal_diffusivity_mm2_per_s": 0.57, "isochoric_heat_capacity_MJ_per_m3_K": 0.95, "heat_carriers": {"median_free_path_nm": 9.7, "median_speed_km_per_s": 1.3, "median_lifetime_ps": 7.2, "percent_of_heat_capacity_that_carries_half_the_heat": 1.4}, "frequency_below_which_heat_is_carried_cm-1": {"50%": 24, "90%": 56}, "percent_of_heat_by_frequency_cm-1": {"0 to 10": 11, "10 to 20": 28, "20 to 30": 22, "30 to 40": 14, "40 to 50": 10, "50 to 60": 8, "60 to 70": 3, "over 70": 5}, "percent_of_heat_by_branch": {"1": 26, "2": 21, "3": 24, "4": 4, "5": 5, "6": 5, "7 to 30": 15}, "modes_that_carry_the_most_heat": [{"branch": 3, "at": "q = (0, 1/3, 1/9)", "equivalent_wavevectors": 4, "frequency_cm-1": 19, "speed_km_per_s": 2.5, "lifetime_ps": 22, "percent_of_heat": 2.5}, {"branch": 3, "at": "q = (1/15, 0, 0)", "equivalent_wavevectors": 2, "frequency_cm-1": 13, "speed_km_per_s": 3.0, "lifetime_ps": 33, "percent_of_heat": 2.4}, {"branch": 3, "at": "q = (0, 1/3, 0)", "equivalent_wavevectors": 2, "frequency_cm-1": 16, "speed_km_per_s": 2.6, "lifetime_ps": 26, "percent_of_heat": 2.2}, {"branch": 1, "at": "q = (0, 0, 1/9)", "equivalent_wavevectors": 2, "frequency_cm-1": 6, "speed_km_per_s": 1.4, "lifetime_ps": 130, "percent_of_heat": 2.2}, {"branch": 1, "at": "q = (0, 1/3, 0)", "equivalent_wavevectors": 2, "frequency_cm-1": 8, "speed_km_per_s": 1.4, "lifetime_ps": 87, "percent_of_heat": 2.1}, {"branch": 2, "at": "q = (1/15, 1/3, 1/9)", "equivalent_wavevectors": 8, "frequency_cm-1": 13, "speed_km_per_s": 1.6, "lifetime_ps": 26, "percent_of_heat": 1.9}, {"branch": 3, "at": "q = (1/15, 1/3, 1/9)", "equivalent_wavevectors": 8, "frequency_cm-1": 24, "speed_km_per_s": 2.7, "lifetime_ps": 7.9, "percent_of_heat": 1.8}, {"branch": 1, "at": "q = (1/15, 0, 1/9)", "equivalent_wavevectors": 4, "frequency_cm-1": 7, "speed_km_per_s": 1.2, "lifetime_ps": 73, "percent_of_heat": 1.7}], "heat_capacity_weighted_anharmonic_linewidth_percent_of_frequency": 3.7, "that_linewidth_without_four_phonon_scattering_percent": 2.4, "cubic_forces_at_classical_thermal_displacements_percent_of_harmonic": 27, "four_phonon_percent_of_heat_carrying_phonons_scattering": 13, "tunnelling_percent_of_conductivity": 15}, "ground_state": {"method": "r²SCAN+rVV10", "program": "dft", "energy_above_hull_meV_per_atom": 1, "magnetic_order": "none"}, "notes_on_the_results": {"notes": ["The conductivity would be 15% higher without four-phonon scattering, and 1% lower in the relaxation-time approximation.", "Our own correction for the longest sound waves, which phono3py's mesh samples poorly, gives 10% of the conductivity.", "The grains' walls are taken to scatter every phonon. The conductivity in grains includes 0.08 W/(m K) of tunnelling, which was calculated again with the walls' scattering added to the modes' widths. The values by axis within one grain include tunnelling.", "Tunnelling isn't calculated again for the mean values without four-phonon scattering and with one isotope of each element, but is held at 0.08 W/(m K).", "By the fitted force constants, the lowest optical mode at Γ is 38 cm⁻¹, moving the atoms mostly along b, with 73% of its kinetic energy on Bi (39% on Bi2 and 34% on Bi1) and 25% on Ba (17% on Ba2); and the lowest mode of the waves that double the cell, at q = (1, 0, 1/2) ≡ (0, 1, 1/2), is 17 cm⁻¹, with 53% of its kinetic energy on Bi (38% on Bi1 and 15% on Bi2) and 43% on Ba (30% on Ba2 and 13% on Ba1). Under 40 cm⁻¹ the fit can be off by tens of cm⁻¹, and can hide a weak instability. A mode can be low because its atoms are heavy, so these shares needn't show which atom is held most loosely.", "A separate calculation of its harmonic spectrum, by frozen waves, found no imaginary mode at its own wavevectors."]}, "run_times": {"this_property": ["Drawing of randomly displaced supercells: 1 s on 4 vCPUs (AMD EPYC).", "r²SCAN+rVV10 single point, 146 runs: from 8 s (30 atoms, 8 k-points) to 32 s (50 atoms, 8 k-points) on 16 vCPUs (AMD EPYC), summing to 38 min.", "r²SCAN DFPT permittivity and Born charges with their ground state (10 atoms, 48 k-points, 324-point k-mesh for the density and further k-points of its own for the field's response): 1.9 min on 16 vCPUs (AMD EPYC).", "phono3py and FourPhonon, phonon Boltzmann transport with three-phonon scattering and randomly sampled four-phonon processes, after a fit of force constants to given forces (10 atoms, 810 three-phonon q-points): 2.8 min on 16 vCPUs (AMD EPYC).", "Together these used 11 vCPU-hours."]}}